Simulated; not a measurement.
{"formula": "HPO3", "space_group": "P2_1/c", "property": "refractive index and optical absorption", "method": {"name": "r²SCAN+rVV10 by independent particles, moved to HSE06's gap, without excitons, local fields, phonons or spin–orbit coupling", "program": "dft", "known_error": "In our tests on 54 crystals with direct gaps over 1.2 eV, it missed the refractive index measured below the gap by 3% on average, while Abbe numbers were about a quarter too high, and absorption near the edge was often only half the measured."}, "notes": ["Local fields would lower the index and the absorption most for light polarised perpendicular to its chains.", "The onsets share the error of HSE06's gap. In our tests on 19 crystals other than halides to which it gave over 6 eV, HSE06 missed the measured gap, mostly an edge of absorption, by 0.65 eV on average, and was usually too narrow.", "The remaining notes are on the crystal's structure and ground state.", "The gap in r²SCAN+rVV10 is typically 20 to 30% too narrow, by our tests."], "structure": {"cell": {"a": 6.178, "b": 7.126, "c": 5.143, "beta": 103.78}, "sites": [["H", "4e", 0.1141, 0.0792, 0.2937], ["P", "4e", 0.2605, 0.7001, 0.9335], ["O", "4e", 0.0621, 0.6783, 0.3934], ["O", "4e", 0.2394, 0.0128, 0.4315], ["O", "4e", 0.4121, 0.7434, 0.2284]], "relaxed_in": "r²SCAN+rVV10", "starting_structure": "a calculated one from the Alexandria database"}, "values": {"refractive_index_at_long_wavelengths": 1.55, "electronic_permittivity": 2.4, "refractive_index_at_589_nm": 1.56, "refractive_index_at_589_nm_by_polarisation": {"at 37° from a": 1.54, "along b": 1.56, "at 51° from c": 1.58}, "birefringence_at_long_wavelengths": 0.039, "birefringence_at_589_nm": 0.04, "abbe_number": 87, "onset_of_direct_absorption_at_1_per_μm_eV": 7.56, "onset_above_band_gap_eV": 0.11, "onset_of_direct_absorption_at_10_per_μm_eV": 9.41, "direct_absorption_at_589_nm_per_μm": 0, "efficiency_of_an_ideal_solar_cell_0.5_μm_thick_by_direct_absorption_percent": 0.0}, "ground_state": {"method": "r²SCAN+rVV10", "program": "dft", "energy_above_hull_meV_per_atom": 71, "magnetic_order": "none"}, "notes_on_the_results": {"notes": ["Every transition is moved up by 1.23 eV, which makes the least direct gap 7.50 eV, as in HSE06. The band gap in HSE06 is 7.45 eV, and without phonons nothing is absorbed between the two.", "The transition across r²SCAN+rVV10's least direct gap, at Γ, is allowed: its Kane energy 2|p|²/m is 1.16 eV, as a mean over polarisations.", "Some polarisation reaches 1 per μm at 7.50 eV, and at 8.26 eV all of them do, a spread of 0.76 eV. The first polarisation lies nearly perpendicular to the ab plane and the last perpendicular to the bc plane, 80° apart.", "Up to 14 eV, the mean ε₂, smoothed by 0.1 eV, has a peak of 3.3 at 12.9 eV.", "The remaining notes are on the crystal's structure and ground state.", "The crystal lies 71 meV per atom above another structure of this formula, one from our own calculations in space group Pbcm."]}, "run_times": {"this_property": ["HSE06 single point with band energies (20 atoms, 24 k-points, bands at 5 k-points): 16 s on 16 vCPUs (Intel Xeon).", "r²SCAN+rVV10 single point with independent-particle optics (20 atoms, 80 k-points, 40-point k-mesh for the optics, 103 bands, k·p interpolation between the k-points): 64 s on 4 vCPUs (Intel Xeon).", "r²SCAN+rVV10 single point with independent-particle optics (20 atoms, 80 k-points, 1 k-point for the optics, 37 empty bands): 34 s on 4 vCPUs (Intel Xeon).", "Together these used 11 vCPU-minutes."]}}